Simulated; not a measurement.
{"formula": "LaYCo", "space_group": "Cm", "property": "relaxed structure and formation energy", "method": {"name": "r²SCAN", "program": "dft", "known_error": "On magnetic metals in our tests, it missed measured formation enthalpies by 0.08 eV per atom and volumes by 2% on average. Its competing phases and elements may have used any of our builds. Put on one zero, their energies agreed within 0.13 meV per atom in nine of ten, but about one magnetic run in fifty ended in another state."}, "notes": ["A learned potential took the relaxation's first steps, and DFT finished it. No distortion of lower symmetry was looked for, except any that an order of spins or orbitals brings, so the crystal may be unstable against one.", "The hull is built from a list of measured and predicted phases of these elements, in the same method. Most of those were relaxed by a learned potential and then loosely by DFT, which in a few left the potential's cell as it was.", "In our tests the cohesive energies of 22 transition metals missed by 0.4 eV per atom on average, and a compound carries its elements' errors in proportion.", "The states at the Fermi level are averaged over about 0.1 eV.", "A label such as La1 counts that element's sites, in the structure's order.", "The formation energy is relative to double hcp La, hcp Y (ferromagnetic in r²SCAN, unlike the real metal; the moments lower that metal by about 40 meV per Y atom) and ferromagnetic fcc Co (lower in r²SCAN than its usual form).", "r²SCAN puts the magnetic metals Cr, Fe and Co too low in energy beside many of their compounds, so one that has been made can seem unstable, most of all where that element is among its competing phases. In our tests, the formation energies of CoSb, Co₂P, Zr₂Co, HfCo₂, FeGe, FeSi and Cr₃Si lay about 0.1 to 0.2 eV per atom above measured ones, but those of Pt's alloys with Cr or Fe (CrPt₃, FePt, FePt₃ and Fe₃Pt) lay about as far below.", "r²SCAN can give a metal moments that are too large, or that the real one lacks, and can choose the wrong order."], "structure": {"cell": {"a": 13.181, "b": 3.605, "c": 8.349, "beta": 125.81}, "sites": [["La", "2a", 0, 0, 0], ["La", "2a", 0.4206, 0, 0.341], ["Y", "2a", 0.1717, 0, 0.8084], ["Y", "2a", 0.7565, 0, 0.484], ["Co", "2a", 0.4672, 0, 0.6955], ["Co", "2a", 0.7034, 0, 0.1016]], "relaxed_in": "r²SCAN", "before_relaxation": {"source": "a calculated one from the Alexandria database", "space_group": "Cm", "cell": {"a": 12.582, "b": 3.733, "c": 8.406, "beta": 127.17}, "sites": [["La", "2a", 0, 0, 0], ["La", "2a", 0.3952, 0, 0.3009], ["Y", "2a", 0.1507, 0, 0.7701], ["Y", "2a", 0.754, 0, 0.4819], ["Co", "2a", 0.4593, 0, 0.6862], ["Co", "2a", 0.6892, 0, 0.08]]}}, "values": {"formation_energy_eV_per_atom": 0.0, "energy_above_hull_meV_per_atom": 78, "cohesive_energy_eV_per_atom": 4.26, "band_gap_eV": 0.0, "states_at_fermi_level_per_eV_per_atom": 0.76, "unenhanced_sommerfeld_coefficient_mJ_per_K2_per_mol_of_atoms": 1.79, "density_g_per_cm3": 5.92, "volume_Å3_per_atom": 26.81, "magnetic_order": "antiferromagnetic", "kind_of_order_is_decided_in_this_method": true, "net_moment_μB_per_formula_unit": 0.0, "dimensions_of_bonding": 3, "is_polar": true, "nearest_neighbours_Å": {"La–Co": 2.65, "Y–Co": 2.84}, "neighbours": {"La1": "4 Co (2 at 2.91 and 2 at 2.94 Å), 4 Y (1 at 3.45, 1 at 3.56 and 2 at 3.88 Å) and 4 La (2 at 3.61 and 2 at 3.99 Å)", "La2": "3 Co (1 at 2.65 and 2 at 2.96 Å), 6 Y at 3.52 to 3.85 Å and 4 La (2 at 3.61 and 2 at 3.99 Å)", "Y1": "4 Co (2 at 2.87 and 2 at 2.90 Å), 4 La (1 at 3.45, 1 at 3.67 and 2 at 3.78 Å) and 2 Y at 3.61 Å", "Y2": "3 Co (1 at 2.84 and 2 at 2.89 Å), 6 La at 3.52 to 3.88 Å and 2 Y at 3.61 Å", "Co1": "3 La (1 at 2.65 and 2 at 2.94 Å), 4 Y (2 at 2.89 and 2 at 2.90 Å) and 1 Co at 2.97 Å", "Co2": "3 Y (1 at 2.84 and 2 at 2.87 Å), 4 La (2 at 2.91 and 2 at 2.96 Å) and 1 Co at 2.97 Å"}, "lowest_mixture_of_other_formulas": [{"formula": "YCo", "space_group": "R-3m", "share_of_atoms": 0.5, "formation_energy_eV_per_atom": -0.116, "structure_is_from": "the Materials Project"}, {"formula": "La4Co", "space_group": "I4_1/amd", "share_of_atoms": 0.417, "formation_energy_eV_per_atom": -0.05, "structure_is_from": "Alexandria"}, {"formula": "Y", "share_of_atoms": 0.083}], "energy_above_that_mixture_meV_per_atom": 78}, "notes_on_the_results": {"notes": ["Another structure of this formula, one from Alexandria in space group Immm, lies 7 meV per atom below the crystal. That structure has a formation energy of −0.007 eV per atom and 26.8 Å³ per atom, and is listed with 6 atoms in its primitive cell. On its own mesh of k-points, that structure's gap is zero in r²SCAN."]}, "run_times": {"relaxation_and_ground_state": ["The learned potential PET-OMat, first guess at the structure, which DFT may not use (6 atoms): 10 s on 4 vCPUs (AMD EPYC).", "r²SCAN single point, 7 runs (6 atoms): from 18 s (60 k-points, spin-polarised) to 44 s (288 k-points, spin-polarised, light settings) on 4 vCPUs (AMD EPYC), summing to 3.9 min.", "r²SCAN single point, 15 runs (spin-polarised): from 13 s (6 atoms, 320 k-points, light settings) to 91 s (6 atoms, 648 k-points) on 16 vCPUs (AMD EPYC), summing to 12 min.", "r²SCAN relaxation, 4 runs (spin-polarised): from 30 s (6 atoms, 240 k-points, 2 steps) to 1.9 min (6 atoms, 240 k-points, 13 steps) on 16 vCPUs (AMD EPYC), summing to 4.6 min.", "r²SCAN single point with band energies (12 atoms, 324 k-points, bands at 236 k-points, spin-polarised): 1.7 min on 16 vCPUs (AMD EPYC).", "Together these used 5.2 vCPU-hours."]}}